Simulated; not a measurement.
{"formula": "La6Co2Ga", "space_group": "Immm", "property": "electric field gradients and quadrupole couplings", "method": {"name": "r²SCAN", "program": "dft", "known_error": "In our tests on 74 crystals, 83 quadrupole couplings of various elements lay typically 10% from the measured ones, and within 25% four times in five, though small ones can be far off."}, "notes": ["The gradients are for atoms at rest. Vzz is the tensor's principal value of largest size. A coupling is the size of eQVzz/h, for the isotope's tabulated quadrupole moment Q (Stone, IAEA, INDC(NDS)-0833, 2021). A site's number counts its element's sites in the structure's order.", "The remaining notes are on the crystal's structure and ground state.", "r²SCAN puts the magnetic metals Cr, Fe and Co too low in energy beside many of their compounds, so one that has been made can seem unstable, most of all where that element is among its competing phases."], "caution": "Some of these results are doubtful; see the notes after them.", "values": {"sites": {"La1": {"Vzz_1e21_V_per_m2": -12.5, "asymmetry": 0.24, "isotope": "139La", "quadrupole_coupling_size_MHz": 62.3, "highest_NQR_line_MHz": 13.3}, "La2": {"Vzz_1e21_V_per_m2": -4.03, "asymmetry": 0.96, "isotope": "139La", "quadrupole_coupling_size_MHz": 20.1, "highest_NQR_line_MHz": 3.88}, "La3": {"Vzz_1e21_V_per_m2": -5.98, "asymmetry": 0.21, "isotope": "139La", "quadrupole_coupling_size_MHz": 29.8, "highest_NQR_line_MHz": 6.36}, "Co1": {"Vzz_1e21_V_per_m2": 12.3, "asymmetry": 0.29, "isotope": "59Co", "quadrupole_coupling_size_MHz": 125, "highest_NQR_line_MHz": 26.6}, "Co2": {"Vzz_1e21_V_per_m2": -6.42, "asymmetry": 0.16, "isotope": "59Co", "quadrupole_coupling_size_MHz": 65.2, "highest_NQR_line_MHz": 13.9}, "Ga1": {"Vzz_1e21_V_per_m2": -3.09, "asymmetry": 0.58, "Vzz_axis": "along c", "isotope": "69Ga", "quadrupole_coupling_size_MHz": 12.8, "highest_NQR_line_MHz": 6.74}, "Ga2": {"Vzz_1e21_V_per_m2": -3.96, "asymmetry": 0.9, "Vzz_axis": "along b (towards a neighbouring Co)", "isotope": "69Ga", "quadrupole_coupling_size_MHz": 16.4, "highest_NQR_line_MHz": 9.23}}}, "structure": {"cell": {"a": 9.28, "b": 10.3, "c": 10.533}, "sites": [["La", "8l", 0, 0.3029, 0.2239], ["La", "8m", 0.1868, 0, 0.1644], ["La", "8n", 0.2996, 0.3316, 0], ["Co", "4g", 0, 0.2324, 0], ["Co", "4i", 0, 0, 0.3471], ["Ga", "2b", 0, 0.5, 0.5], ["Ga", "2d", 0.5, 0, 0.5]], "relaxed_in": "r²SCAN", "starting_structure": "a calculated one from the Alexandria database"}, "ground_state": {"method": "r²SCAN", "program": "dft", "energy_above_hull_meV_per_atom": 38, "magnetic_order": "none"}, "notes_on_the_results": {"notes": ["By Löwdin's projections, Ga1's p orbital along the axis of Vzz holds 0.84 electrons, and the two across it 0.79 each on average; Ga2's p orbital along the axis of Vzz holds 0.76 electrons, and the two across it 0.76 each on average. These counts move charge from anions to cations, so they compare only between sites with like neighbours, and to about 0.03 electron. In our tests an imbalance of under 0.2 electron followed the gradient poorly.", "At La1, La2, La3, Co1 and Co2, a coarser mesh of k-points may change the gradient by up to a quarter, or by 0.04 × 10²¹ V/m² where it is small.", "Where the asymmetry is near 1, Vzz's sign and axis say little."]}, "run_times": {"this_property": ["r²SCAN single point with electric field gradients, 2 runs (18 atoms): 30 s (192 k-points) and 44 s (384 k-points) on 16 vCPUs (AMD EPYC).", "r²SCAN single point (18 atoms, 192 k-points): 38 s on 16 vCPUs (AMD EPYC).", "Together these used 30 vCPU-minutes."]}}